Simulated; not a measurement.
{"formula": "Y2Co3NiAs4", "space_group": "P-4m2", "property": "relaxed structure and formation energy", "method": {"name": "r²SCAN", "program": "dft", "known_error": "On magnetic metals in our tests, it missed measured formation enthalpies by 0.08 eV per atom and volumes by 2% on average. Its competing phases and elements may have used any of our builds. Put on one zero, their energies agreed within 0.13 meV per atom in nine of ten, but about one magnetic run in fifty ended in another state."}, "notes": ["A learned potential took the relaxation's first steps, and DFT finished it. No distortion of lower symmetry was looked for, except any that an order of spins or orbitals brings, so the crystal may be unstable against one.", "The hull is built from a list of measured and predicted phases of these elements, in the same method. Most of those were relaxed by a learned potential and then loosely by DFT, which in a few left the potential's cell as it was.", "In our tests the cohesive energies of 22 transition metals missed by 0.4 eV per atom on average, and a compound carries its elements' errors in proportion.", "The states at the Fermi level are averaged over about 0.1 eV.", "A label such as Co1 counts that element's sites, in the structure's order.", "Our list of phases has no other structure of this formula, so none was compared.", "r²SCAN puts the magnetic metals Cr, Fe and Co too low in energy beside many of their compounds, so one that has been made can seem unstable, most of all where that element is among its competing phases. In our tests, the formation energies of CoSb, Co₂P, Zr₂Co, HfCo₂, FeGe, FeSi and Cr₃Si lay about 0.1 to 0.2 eV per atom above measured ones, but those of Pt's alloys with Cr or Fe (CrPt₃, FePt, FePt₃ and Fe₃Pt) lay about as far below.", "r²SCAN can give a metal moments that are too large, or that the real one lacks, and can choose the wrong order."], "caution": "Some of these results are doubtful; see the notes after them.", "structure": {"cell": {"a": 4.084, "c": 9.35}, "sites": [["Y", "2g", 0, 0.5, 0.2527], ["Co", "1a", 0, 0, 0], ["Co", "2g", 0, 0.5, 0.6134], ["Ni", "1b", 0.5, 0.5, 0], ["As", "1c", 0.5, 0.5, 0.5], ["As", "1d", 0, 0, 0.5], ["As", "2g", 0, 0.5, 0.8612]], "relaxed_in": "r²SCAN", "before_relaxation": {"source": "a calculated one from the Alexandria database", "space_group": "P-4m2", "cell": {"a": 4.102, "c": 9.456}, "sites": [["Y", "2g", 0, 0.5, 0.2513], ["Co", "1a", 0, 0, 0], ["Co", "2g", 0, 0.5, 0.6169], ["Ni", "1b", 0.5, 0.5, 0], ["As", "1c", 0.5, 0.5, 0.5], ["As", "1d", 0, 0, 0.5], ["As", "2g", 0, 0.5, 0.8623]]}}, "values": {"formation_energy_eV_per_atom": -0.745, "energy_above_hull_meV_per_atom": 88, "cohesive_energy_eV_per_atom": 4.6, "band_gap_eV": 0.0, "states_at_fermi_level_per_eV_per_atom": 0.38, "unenhanced_sommerfeld_coefficient_mJ_per_K2_per_mol_of_atoms": 0.88, "density_g_per_cm3": 7.59, "volume_Å3_per_atom": 15.6, "magnetic_order": "antiferromagnetic", "kind_of_order_is_decided_in_this_method": false, "net_moment_μB_per_formula_unit": 0.0, "dimensions_of_bonding": 3, "is_polar": false, "nearest_neighbours_Å": {"Co–As": 2.3, "Ni–As": 2.42, "Y–As": 3.08}, "neighbours": {"Y": "8 As (4 at 3.08 and 4 at 3.09 Å), 6 Co (2 at 3.12 and 4 at 3.15 Å) and 2 Ni at 3.12 Å [1 more As at 3.66 Å]", "Co1": "4 As at 2.42 Å, 4 Ni at 2.89 Å and 4 Y at 3.12 Å [CoAs₄ tetrahedron, angles 107 to 115°]", "Co2": "5 As (4 at 2.30 and 1 at 2.32 Å) and 4 Y at 3.15 Å [distorted CoAs₅ square pyramid]", "Ni": "4 As at 2.42 Å, 4 Co at 2.89 Å and 4 Y at 3.12 Å [NiAs₄ tetrahedron, angles 107 to 115°]", "As1 and As2": "4 Co at 2.30 Å and 4 Y at 3.09 Å", "As3": "3 Co (1 at 2.32 and 2 at 2.42 Å), 2 Ni at 2.42 Å and 4 Y at 3.08 Å"}, "shortest_distances_of_other_pairs_Å": {"Co–Co": 3.58}, "lowest_mixture_of_other_formulas": [{"formula": "YAs", "space_group": "Fm-3m", "share_of_atoms": 0.4, "formation_energy_eV_per_atom": -1.816, "structure_is_from": "the Materials Project"}, {"formula": "Co", "share_of_atoms": 0.236}, {"formula": "CoAs2", "space_group": "P2_1/c", "share_of_atoms": 0.191, "formation_energy_eV_per_atom": -0.277, "structure_is_from": "the Materials Project"}, {"formula": "Ni11As8", "space_group": "P4_12_12", "share_of_atoms": 0.173, "formation_energy_eV_per_atom": -0.309, "structure_is_from": "the Materials Project"}], "energy_above_that_mixture_meV_per_atom": 88}, "notes_on_the_results": {"notes": ["Through its 8 As, Y shares faces with 4 Y and 5 Co, edges with 4 Y, 2 Co and 2 Ni, and corners with 4 Y, 8 Co and 4 Ni. Through its 4 As, Co1 shares edges with 4 Y and 4 Ni, and corners with 8 Y and 8 Co (Co–As–Co 115 to 122°). Through its 5 As, Co2 shares faces with 5 Y, edges with 4 Co, and corners with 4 Y, 6 Co (Co–As–Co 122 to 125°) and 2 Ni. Through its 4 As, Ni shares edges with 4 Y and 4 Co, and corners with 8 Y, 4 Co and 4 Ni (Ni–As–Ni 115°).", "The formation energy is relative to hcp Y (ferromagnetic in r²SCAN, unlike the real metal; the moments lower that metal by about 40 meV per Y atom), ferromagnetic fcc Co (lower in r²SCAN than its usual form), ferromagnetic fcc Ni and black As (not its usual form).", "The magnetic order is undecided, since the lowest states are too close to rank with confidence."]}, "run_times": {"relaxation_and_ground_state": ["The learned potential PET-OMat, first guess at the structure, which DFT may not use (10 atoms): 8 s on 4 vCPUs (Intel Xeon).", "r²SCAN single point, 7 runs (10 atoms): from 10 s (294 k-points, light settings) to 30 s (400 k-points, spin-polarised, light settings) on 4 vCPUs (AMD EPYC), summing to 2.7 min.", "r²SCAN single point, 9 runs (spin-polarised): from 18 s (20 atoms, 196 k-points, light settings) to 65 s (40 atoms, 98 k-points, light settings) on 16 vCPUs (AMD EPYC), summing to 4.9 min.", "r²SCAN relaxation (10 atoms, 256 k-points, spin-polarised, 6 steps): 21 s on 16 vCPUs (AMD EPYC).", "r²SCAN single point with band energies (20 atoms, 288 k-points, bands at 100 k-points, spin-polarised): 80 s on 16 vCPUs (AMD EPYC).", "Together these used 1.9 vCPU-hours."]}}